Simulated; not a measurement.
{"step": "SiI* → I* + Si*", "face": "CoSi(100)", "about": "Part of a network of reactions for the thermal atomic layer deposition of CoSi on itself. The slab was cut from the crystal at rev-vdW-DF2's lattice (a = 4.419 Å), and is 7.5 Å thick, with its lowest 50% of atoms held and Co and Si outermost. In rev-vdW-DF2 it had the lowest surface energy, by only 1 to 3%, of 29 endings of 6 low-index faces that aren't polar, each in its smallest cell, at chemical potentials midway between those of the film's equilibria with its two neighbouring solids. In rev-vdW-DF2's tests of this slab with Cl, CO and an adatom, a finer k-mesh than the energies' moved an energy of adsorption by up to 0.008 eV (0.5%), a wider cell (where the site was the same) by 0.005 eV (0.3%), and more held layers by 0.01 eV (0.7%), where the percentages are of those energies' mean size. The clean slab has no moment in rev-vdW-DF2, but r²SCAN+rVV10 has a magnetic state that is 20 meV an atom lower, which isn't used.", "method": "Plane-wave PAW DFT in our DFT code. rev-vdW-DF2 made the structures and vibrations, from starts that learned potentials proposed, and r²SCAN+rVV10, optB88-vdW and RPBE are single points on those structures. optB88-vdW is close kin to rev-vdW-DF2, so their agreement shows little, and RPBE has no dispersion, so it binds large fragments too weakly. A star marks what is adsorbed. Each fragment is alone in its cell on a clean face, where a film that grows is crowded and rough. Energies are electronic, with no zero-point energy unless they say so. The slab is Co48Si48, with its lowest 48 atoms held, in a cell of 1.17 nm² by 22.5 Å, with a dipole correction. Its k-mesh is 2×2 shifted for structures and 3×3 for energies, which are extrapolated from a Gaussian smearing of 0.2 eV. Each energy had a search for lower electronic states. rev-vdW-DF2's also tested for a magnet, and the other methods have spin only where it found one. Wavenumbers are with the slab held still, so by the reduced mass the stretch of a bond to one of its atoms is too low, by up to about half where that atom is much the lighter. Reactants and products are each at their lowest found, and apart, from runs that aren't among those timed here. Atoms count as bonded within 1.22 times the sum of their covalent radii plus 0.1 Å, and hollows of different stacking aren't told apart.", "search": "The learned potential PET-MAD began 18 scans and 40 guesses with the bonds half made, and refined the lowest, which it also tried at 24 other places. Another learned potential climbed from 32 copies of the lowest tops. DFT tried 3 of the lowest paths, and a lower one may exist. Moves between sites and conformers are taken to be faster than the step. One calculator jumped between all these structures, which is the likely cause of any warning on its trajectory's energy.", "known_errors": ["Against 15 barriers of small molecules on Ru, Rh, Ir and NiAl, derived from measurements (three are those of functionals that match molecular beams, one of them RPBE), the mean absolute error was 0.41 eV (46% of the mean size) in rev-vdW-DF2, 0.50 (55%) in r²SCAN+rVV10, 0.35 (39%) in optB88-vdW and 0.16 (18%) in RPBE. On average rev-vdW-DF2 put the 7 from the gas 0.56 eV (77%) too low, the 5 splittings on the surface 0.29 eV (31%) too low and the 3 recombinations 0.28 eV (22%) too high. In rev-vdW-DF2, 29 differences between them of over 0.2 eV (0.87 on average) were 58% off, and 86% had the right sign. So rev-vdW-DF2 missed our pass mark (0.2 eV and 25%, with differences under 50% off and 85% right in sign). RPBE met it. Trends between faces are barely tested. No measured case had a halogen, a precursor or a large ligand, or was on Mo or a silicide.", "A random 162 steps were searched again on PET-MAD alone, about three times as hard and from another seed. In rev-vdW-DF2 its top was over 0.1 eV lower (about 14% of a typical barrier) in 24, and that much higher in 11. Only 10 of the lower ones were converged saddles that lead to the products, and those were at most 0.5 eV lower.", "As a test of the program alone, VASP made r²SCAN+rVV10 single points on the same structures for 1099 steps of smaller fragments without spin. Its barriers differed from our DFT code's by a mean 0.004 eV (0.6% of their mean size), and by at most 0.03."], "outcome": "The top is a saddle that was converged on DFT's forces, with a negative curvature along its mode. DFT relaxations from its two sides gave the structures before and after it. Those could stop at 0.05 eV/Å, so either may be a shelf and no true minimum.", "top_above_the_reactants_eV": {"rev-vdW-DF2": 0.19, "r²SCAN+rVV10": 0.2, "optB88-vdW": 0.16, "RPBE": 0.16, "range": "0.04 eV, 23% of their mean size (0.04 eV without RPBE)"}, "reaction_energy_eV": {"rev-vdW-DF2": 0.16, "r²SCAN+rVV10": 0.12, "optB88-vdW": 0.15, "RPBE": 0.1, "range": "0.06 eV, 45% of their mean size (0.04 eV without RPBE)", "signs": "agree"}, "rates": {"about": "By transition-state theory, at kT/h over the highest in free energy of the top and the two sides, with no tunnelling, diffusion or count of equivalent paths. Where two fragments meet, a constant is per site, and is to be multiplied by both coverages. The adsorbate's atoms vibrate harmonically on a rigid slab, with imaginary modes and those under 50 cm⁻¹ raised to that, which understates the entropy of what is loosely bound.", "°C": [200, 300, 400], "forward": {"rev-vdW-DF2_zero_point_change_to_the_top_eV": 0.0, "rev-vdW-DF2_prefactor_over_the_top_at_300_°C_per_s": "1.9e+12", "log10_rate_constant_per_s": {"rev-vdW-DF2": [10.3, 10.7, 10.9], "r²SCAN+rVV10": [10.2, 10.6, 10.8], "optB88-vdW": [10.6, 10.9, 11.1], "RPBE": [10.6, 10.9, 11.1], "range": [0.4, 0.3, 0.3], "range_without_RPBE": [0.4, 0.3, 0.3]}}, "backward": {"rev-vdW-DF2_zero_point_change_to_the_top_eV": 0.0, "rev-vdW-DF2_prefactor_over_the_top_at_300_°C_per_s": "1.5e+12", "log10_rate_constant_per_s": {"rev-vdW-DF2": [11.9, 12.0, 12.0], "r²SCAN+rVV10": [11.4, 11.5, 11.6], "optB88-vdW": [12.1, 12.1, 12.1], "RPBE": [11.5, 11.6, 11.7], "range": [0.7, 0.6, 0.5], "range_without_RPBE": [0.7, 0.6, 0.5]}}}, "in_rev-vdW-DF2": {"apart": {"SiI*": "Si to 2 Co and 3 Si; I to 1 Co", "I*": "I to 1 Co and 1 Si", "Si*": "Si to 3 Co and 2 Si"}, "along_the_path": {"before": {"eV_against_the_top_on_the_structures_mesh": -0.19, "parting_Si1–I2_Å": 2.9, "bonded": "Si to 2 Co and 3 Si; I to 1 Co"}, "top": {"eV_against_the_top_on_the_structures_mesh": 0.0, "parting_Si1–I2_Å": 4.33, "bonded": "Si to 2 Co and 2 Si; I to 1 Co"}, "after": {"eV_against_the_top_on_the_structures_mesh": -0.04, "parting_Si1–I2_Å": 4.83, "bonded": "Si to 2 Co and 2 Si; I to 1 Co and 1 Si"}}, "at_the_top": {"bonds_to_the_slab_Å": {"Si1–Co(s)": [2.35, 2.49], "Si1–Si(s)": [2.46, 2.47], "I2–Co(s)": [2.53]}, "bader_charge_e": -0.14, "bader_charges_e": {"Si1": 0.19, "I2": -0.33}, "work_function_eV": {"clean": 4.79, "with_it": 5.23}, "d_band_centre_of_the_bonded_atoms_when_clean_eV": -1.15, "largest_move_of_a_slab_atom_Å": 0.2, "wavenumbers_cm-1": "27i 25 97 123 221 278", "structure_Å": "Si1 0.00 0.00 1.26; I2 1.26 -3.94 2.54; Co(s) 0.51 -1.09 -0.91; Si(s) -0.55 1.22 -0.80; Si(s) 2.11 0.47 0.08; Co(s) -1.92 -0.44 -0.01; Co(s) 1.10 -3.66 0.03"}}, "run_times": ["a search for a fragment's poses with the learned potential PET-MAD (98 atoms): 263 s on 16 vCPUs (AMD EPYC).", "a search for a step's saddles with the learned potential PET-MAD (98 atoms): 693 s on 16 vCPUs (AMD EPYC).", "rev-vdW-DF2 search for a saddle and its ends in our DFT code, with the learned potential PET-MAD choosing the steps, 2 runs (98 atoms): 438 to 639 s each on 16 vCPUs (AMD EPYC).", "rev-vdW-DF2 relaxation of a slab in our DFT code (96 atoms): 26 s on 16 vCPUs (AMD EPYC).", "rev-vdW-DF2 single point on a slab in our DFT code, with a search for lower electronic states, 3 runs (96 to 98 atoms): 20 to 1,118 s each on 16 vCPUs (AMD EPYC).", "r²SCAN+rVV10 single point on a slab in our DFT code, with a search for lower electronic states, 2 runs (96 to 98 atoms): 140 to 261 s each on 16 vCPUs (AMD EPYC).", "optB88-vdW single point on a slab in our DFT code, with a search for lower electronic states, 2 runs (96 to 98 atoms): 38 to 87 s each on 16 vCPUs (AMD EPYC).", "RPBE single point on a slab in our DFT code, with a search for lower electronic states, 2 runs (96 to 98 atoms): 33 to 54 s each on 16 vCPUs (AMD EPYC).", "searches for saddles and their ends with a learned potential, and not DFT (98 atoms): 13 s on one shared H100.", "rev-vdW-DF2 force constants of an adsorbate by finite differences in our DFT code (98 atoms): 254 s on 16 vCPUs (AMD EPYC)."]}